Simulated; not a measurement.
{"formula": "BaRh6B4", "space_group": "P6/mmm", "property": "orbital make-up of the electronic states", "method": {"name": "r²SCAN, with Löwdin's projections of the states", "program": "our DFT code", "known_error": "In our tests on 61 crystals, our DFT code and VASP agreed within 0.05 eV on a centre and 1 point on a share nine times in ten, but another choice of orbitals often changes a share by 10 to 60% of itself, and typically moves a centre by 0.1 eV, or by 0.3 for an early metal's d and 0.7 for a metal's p."}, "notes": ["Our DFT code projects the states on free atoms' orbitals, made orthogonal by Löwdin's method, and our own script averages over energy, so counts and shares are approximate.", "A shell's centre is the mean energy of the middle 80% of its filled states, over all its element's atoms, and its marks are the means around their 10% and 90% points. Its count includes its share of the bonds, so a formally empty shell has one too.", "Energies are from the Fermi level, and states are counted down to −12 eV, or −17 for Ba 5p and B 2p. A shell may have gaps between its marks, so its centre is a mean and needn't be a level. Weight in a distant band can pull a mark far out, and the centre too.", "Densities of states are of both spins, and are converged to about 5%, except beside narrow peaks and in dips. Those at the Fermi level are averaged over about 0.1 eV, so beside a steep edge they take in its tail.", "The rest of the states lies in shells that aren't named, such as most elements' outer s, or in no orbital, as between the atoms. Most metals' empty p shells aren't projected on, so their neighbours' counts and shares take in part of that weight.", "The empty d shell of Ba is projected on for the shares, and not for the counts.", "The d shell of Ba is wide enough to take in part of the neighbours' states, so its weight at the Fermi level can be too high.", "These states are calculated without spin–orbit coupling, which would split Ba 5p."], "structure": {"cell": {"a": 5.72, "c": 5.584}, "sites": [["Ba", "1a", 0, 0, 0], ["Rh", "6i", 0.5, 0, 0.2537], ["B", "2c", "1/3", "2/3", 0], ["B", "2d", "1/3", "2/3", 0.5]], "relaxed_in": "r²SCAN", "starting_structure": "a calculated one, made by putting other elements into a structure from the Materials Project or the Crystallography Open Database and relaxing it with the learned potential PET-OMat"}, "values": {"filled_shells": {"Ba 5p": {"electrons_per_atom": 5.9, "centre_eV": -12.28, "lower_mark_eV": -12.5, "upper_mark_eV": -9.7}, "Rh 4d": {"electrons_per_atom": 8.2, "centre_eV": -2.51, "lower_mark_eV": -5.6, "upper_mark_eV": -0.7}, "B 2p": {"electrons_per_atom": 2.3, "centre_eV": -3.88, "lower_mark_eV": -6.4, "upper_mark_eV": -1.0}}, "states_at_the_fermi_level_per_eV_per_atom": 0.26, "mean_states_per_eV_per_atom_in_ranges_from_the_fermi_level": {"−1.5 to 0 eV": 1.16, "−0.3 to 0 eV": 0.41, "0 to 0.3 eV": 0.24, "0 to 1.5 eV": 0.23}, "shares_at_the_fermi_level_percent": {"Rh 4d": 67, "B 2p": 22, "Ba 5d": 2, "the rest": 8}, "states_at_the_fermi_level_per_eV_per_atom_of_its_element": {"Ba 5d": 0.063, "Rh 4d": 0.32, "B 2p": 0.16}}, "ground_state": {"method": "r²SCAN", "program": "our DFT code", "energy_above_hull_meV_per_atom": 56, "magnetic_order": "none"}, "notes_on_the_results": {"notes": ["Within 1.5 eV of the Fermi level the density of states, per eV and atom and averaged over about 0.1 eV, is highest (1.83) at −0.95 eV. It stays above half of that from −1.93 to −0.53 eV, which reaches beyond those 1.5 eV. Within 1.5 eV of the Fermi level it is lowest (0.14) at +0.70 eV."]}, "run_times": {"this_property": ["Our DFT code, r²SCAN single point with density of states, 2 runs (11 atoms, 7×7×7 k-mesh, 2,028-point k-mesh for the density of states): 13 to 14 s each on 16 vCPUs (AMD EPYC).", "Of these, the runs added for the analysis of the shells (methods run: r²SCAN) used 3.5 vCPU-minutes.", "Of these, the runs added for the analysis of the Fermi level (methods run: r²SCAN) used 3.7 vCPU-minutes.", "A calculation may also rest on runs that weren't added for it."]}}